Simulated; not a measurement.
{"formula": "YIr3Al2", "space_group": "P6/mmm", "property": "Mössbauer parameters", "of": {"nucleus": "193Ir"}, "method": {"name": "r²SCAN", "program": "dft", "known_error": "These runs use's own PAW data, which differ from the ground state's."}, "notes": ["Spin–orbit coupling is left out, which can move the gradients at and beside Ir. In our tests it moved some heavy elements' by next to nothing, and Bi's in Bi₂Se₃ by over half.", "The line was fitted to shifts from −2.26 to +0.26 mm/s, so one outside that range may be further off."], "values": {"sites": {"Ir": {"isomer_shift_mm_per_s": 0.3, "quadrupole_splitting_mm_per_s": 4.0, "Vzz_1e21_V_per_m2": 23.6, "asymmetry": 0.78, "Vzz_axis": "along c"}}}, "structure": {"cell": {"a": 5.534, "c": 3.812}, "sites": [["Y", "1a", 0, 0, 0], ["Ir", "3g", 0.5, 0, 0.5], ["Al", "2c", "1/3", "2/3", 0]], "relaxed_in": "r²SCAN", "starting_structure": "a calculated one from the Alexandria database"}, "ground_state": {"method": "r²SCAN", "program": "dft", "energy_above_hull_meV_per_atom": 100, "magnetic_order": "none"}, "notes_on_the_results": {"notes": ["The parameters are for atoms at rest. Velocities are for the γ ray of 73 keV. The splitting has the sign of eQVzz, for the ground level's tabulated quadrupole moment Q of +751 mb (Stone, IAEA, INDC(NDS)-0833, 2021).", "By Löwdin's projections in the DFT code, Ir's d orbitals hold 8.15 electrons, and dxy + dx²−y² − (dxz + dyz)/2 − dz² is −0.17, with z along the axis of Vzz. These counts move charge from anions to cations, so they compare only between sites with like neighbours, and to about 0.03 electron. A positive imbalance makes Vzz more positive, but uneven p orbitals, which aren't counted, often outweigh it.", "The isomer shift is against Ir metal, from the density at the nucleus by a straight line that is fitted to the measured shifts of 7 sites. So few sites make the known error itself unsure, and five of them are complex ions, which we calculated in salts of our own choice."]}, "run_times": {"this_property": ["r²SCAN single point with electric field gradients (6 atoms, 4,725 k-points): 76 s on 4 vCPUs (Intel Xeon).", "r²SCAN single point with electric field gradients on a coarser k-mesh as a check (6 atoms, 2,448 k-points): 50 s on 4 vCPUs (Intel Xeon).", "r²SCAN single point (6 atoms, 1,053 k-points): 16 s on 4 vCPUs (Intel Xeon).", "Together these used 9.5 vCPU-minutes."]}}